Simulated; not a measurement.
{"formula": "Ag3Zn2Ga4", "space_group": "P3m1", "property": "Bader charges", "method": {"name": "r²SCAN, with Bader's analysis of the density", "program": "our DFT code", "known_error": "In our tests on over 100 crystals, our DFT code's and VASP's mean charges of an element differed by 0.01 e in the median, and by about 0.3 e at most, in perchlorates, where our DFT code's match a calculation with all the electrons."}, "notes": ["Sites are numbered by element in the order of the structure's list, and are given only where an element's atoms differ by 0.05 e or more.", "A Bader charge is not an oxidation state: in a salt it's usually smaller, and in an alloy it also counts how the atoms share the space.", "Our own script averages the atoms' charges, and gives any maximum of the density on a bond between two like atoms of a non-metal or metalloid to those atoms.", "Electrons between the atoms, as in an electride, count as an atom's unless the density has a maximum there."], "values": {"mean_charges_e": {"Ag": -0.15, "Zn": 0.15, "Ga": 0.04}, "charges_of_unlike_sites_e": {"Ag1": -0.15, "Ag2": -0.2, "Ag3": -0.1, "Ga1": 0.0, "Ga2": 0.04, "Ga3": 0.06, "Ga4": 0.05}, "mean_basin_volumes_Å3": {"Ag": 17.9, "Zn": 15.4, "Ga": 17.0}}, "structure": {"cell": {"a": 2.981, "c": 19.798}, "sites": [["Ag", "1a", 0, 0, 0], ["Ag", "1a", 0, 0, 0.3412], ["Ag", "1b", "1/3", "2/3", 0.666], ["Zn", "1b", "1/3", "2/3", 0.2352], ["Zn", "1b", "1/3", "2/3", 0.4477], ["Ga", "1a", 0, 0, 0.5536], ["Ga", "1a", 0, 0, 0.78], ["Ga", "1b", "1/3", "2/3", 0.1108], ["Ga", "1b", "1/3", "2/3", 0.8878]], "relaxed_in": "r²SCAN", "starting_structure": "a calculated one from the Alexandria database"}, "ground_state": {"method": "r²SCAN", "program": "our DFT code", "energy_above_hull_meV_per_atom": 104, "magnetic_order": "none"}, "run_times": {"this_property": ["Our DFT code, r²SCAN single point with Bader charges (9 atoms, 867 k-points): 68 s on 4 vCPUs (Intel Xeon)."]}}